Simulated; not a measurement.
{"formula": "CaZrO3", "space_group": "R-3", "property": "elastic stiffness", "method": {"name": "r²SCAN, from the stresses under strains of about 1% with the atoms relaxed, at 0 K", "program": "dft", "known_error": "In our tests of r²SCAN on semiconductors and insulators without moments, the bulk modulus was typically 6% from the measured one (167 crystals), and the shear modulus 4%, mostly too high (57)."}, "notes": ["The constants are the independent ones, in Voigt's notation, with x along a and y in the plane of a and b.", "The first three moduli are a polycrystal's, as Hill's means of Reuss's and Voigt's bounds, and they give the sound speeds and the Debye temperature. The hydrostatic bulk modulus is a single crystal's, in the limit of zero pressure. The minimum conductivity is Cahill's estimate of what vibrations alone would carry in the same solid fully disordered, at high temperature, and isn't the crystal's.", "An elastically stable crystal can still have unstable vibrations.", "The remaining notes are on the crystal's structure and ground state.", "The gap in r²SCAN is typically 20 to 30% too narrow, by our tests."], "structure": {"cell": {"a": 5.58, "c": 15.2}, "sites": [["Ca", "6c", 0, 0, 0.1387], ["Zr", "6c", 0, 0, 0.3514], ["O", "18f", 0.0214, 0.3903, 0.923]], "relaxed_in": "r²SCAN", "starting_structure": "a calculated one from the Open Quantum Materials Database"}, "values": {"bulk_modulus_GPa": 138, "shear_modulus_GPa": 62.9, "young_modulus_GPa": 164, "poisson_ratio": 0.3, "elastically_stable": true, "elastic_constants_GPa": {"C11": 266, "C12": 131, "C13": 78.5, "C33": 178, "C44": 58.4, "C14": 9.1, "C15": 11.8}, "density_g_per_cm3": 4.36, "hydrostatic_bulk_modulus_GPa": 133, "bulk_modulus_bounds_GPa": [133, 143], "shear_modulus_bounds_GPa": [60.7, 65.0], "universal_anisotropy_index": 0.43, "bulk_over_shear_modulus": 2.19, "young_moduli_along_x_y_z_GPa": [184, 184, 147], "linear_compressibilities_along_x_y_z_per_TPa": [1.7, 1.7, 4.13], "longitudinal_sound_speed_km_per_s": 7.13, "transverse_sound_speed_km_per_s": 3.8, "mean_sound_speed_km_per_s": 4.24, "debye_temperature_K": 528, "minimum_lattice_thermal_conductivity_W_per_m_K": 1.4}, "measured": ["Measured on CaZrO3 (Pnma): Young's modulus 180 GPa (ceramic).", "Measured on CaZrO3 (Pnma): bulk modulus 154 GPa.", "Measured on CaZrO3 (GdFeO3-type perovskite, Pnma): bulk modulus 154 GPa (isothermal, from high-pressure compression).", "Measured on CaZrO3 (perovskite type, Pnma): density 4.621 g/cm³ (X-ray cell volume)."], "ground_state": {"method": "r²SCAN", "program": "dft", "energy_above_hull_meV_per_atom": 17, "magnetic_order": "none"}, "notes_on_the_results": {"notes": ["The remaining notes are on the crystal's structure and ground state.", "The crystal lies 17 meV per atom above another structure of this formula, a measured one (COD 1532747) in space group Pnma."]}, "run_times": {"this_property": ["r²SCAN relaxation in a fixed cell for the elastic constants, 4 runs (10 atoms, 162 k-points): from 10 s to 14 s (both of those: 5 steps) on 16 vCPUs (AMD EPYC), summing to 47 s."]}}